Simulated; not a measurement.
{"formula": "NaLiHSiB3O8", "space_group": "P2_1/c", "property": "the elastic constants, and the bulk, shear and Young's moduli", "method": {"name": "small strains, starting from the crystal as relaxed in RPBE", "program": "our DFT code", "run_in": "RPBE", "as_run": ["Our DFT code strained the relaxed crystal, in RPBE."], "in_general": "The cell is strained slightly along each independent direction, its atoms are relaxed, and the elastic constants are read from the stresses, in the ground state's own method and magnetic order. The moduli are Hill's means for a dense polycrystal at 0 K. They say how a perfect crystal gives at first, and nothing of when it yields or breaks. Our DFT code, VASP or ABINIT gives the forces and stresses, and our own scripts fit the constants to them. Outside our DFT code they also relax the atoms, and they correct VASP's stress for its cutoff."}, "notes": ["Our DFT code strained the relaxed crystal, in RPBE."], "values": {"bulk_modulus_in_GPa": 48, "shear_modulus_in_GPa": 34, "Young's_modulus_in_GPa": 82}, "structure": {"cell": {"a": 6.946, "b": 14.207, "c": 7.935, "beta": 124.48}, "sites": [["Na", "4e", 0.0178, 0.0074, 0.2443], ["Li", "4e", 0.465, 0.2044, 0.1163], ["H", "4e", 0.3224, 0.6107, 0.0795], ["Si", "4e", 0.0342, 0.7479, 0.7087], ["B", "4e", 0.2427, 0.1541, 0.6856], ["B", "4e", 0.3104, 0.6533, 0.585], ["B", "4e", 0.4713, 0.0088, 0.7272], ["O", "4e", 0.0472, 0.1564, 0.7152], ["O", "4e", 0.1217, 0.6608, 0.3638], ["O", "4e", 0.1905, 0.2192, 0.5167], ["O", "4e", 0.2576, 0.0534, 0.6289], ["O", "4e", 0.2608, 0.7147, 0.7089], ["O", "4e", 0.3142, 0.5503, 0.6414], ["O", "4e", 0.4634, 0.1797, 0.8748], ["O", "4e", 0.4758, 0.5882, 0.1903]], "relaxed_in": "RPBE", "starting_structure": "a measured one from the Crystallography Open Database"}, "notes_on_the_results": {"notes": ["Elastic constants in GPa (atoms relaxed under strains of about 1%, x along a and y in the plane of a and b): C₁₁ = 116, C₁₂ = 21.1, C₁₃ = 9.1, C₂₂ = 87.2, C₂₃ = 29.0, C₃₃ = 114, C₄₄ = 26.7, C₅₅ = 41.7, C₆₆ = 25.5, C₁₅ = 2.8, C₂₅ = 2.4, C₃₅ = 12.3, C₄₆ = 8.2.", "A polycrystal, by Hill's mean: bulk modulus 47.9 GPa, shear modulus 33.6 GPa, Young's modulus 81.8 GPa, Poisson's ratio 0.22."]}, "run_times": {"this_calculation": ["Our DFT code, RPBE relaxation in a fixed cell for the elastic constants, 9 runs (60 atoms, 30 k-points): from 32 s to 1.8 min (both of those: 7 steps) on 16 vCPUs, summing to 8.9 min."]}}